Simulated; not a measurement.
{"formula": "Mn2NbV3O12", "space_group": "P1", "property": "relaxed structure and formation energy", "method": {"name": "r²SCAN+U (U = 1.7 eV on Mn and 1 eV on V)", "program": "dft", "known_error": "On oxides and halides with a U in our tests, it missed measured formation enthalpies by 0.03 eV per atom and volumes by 1% on average. Its competing phases and elements may have used one too. Put on one zero, their energies agreed within 0.13 meV per atom in nine of ten, but about one magnetic run in fifty ended in another state."}, "notes": ["A learned potential took the relaxation's first steps, and DFT finished it. No distortion of lower symmetry was looked for, except any that an order of spins or orbitals brings, so the crystal may be unstable against one.", "The hull is built from a list of measured and predicted phases of these elements, in the same method. Most of those were relaxed by a learned potential and then loosely by DFT, which in a few left the potential's cell as it was.", "The energies of the metals with a U, and of O₂, F₂ and Cl₂, each have a shift that is fitted to measured formation enthalpies.", "A label such as Mn1 counts that element's sites, in the structure's order.", "The formation energy is relative to Mn's fitted energy, bcc Nb, V's fitted energy and O₂'s fitted energy.", "Our list of phases has no other structure of this formula, so none was compared.", "In our tests on oxides of divalent Mn or Ni, the gap in r²SCAN with a U was mostly too narrow, by up to 1.8 eV.", "r²SCAN+U can choose the wrong magnetic order, or give one to a crystal that really has none."], "caution": "Some of these results are doubtful; see the notes after them.", "values": {"formation_energy_eV_per_atom": -2.447, "energy_above_hull_meV_per_atom": 18, "band_gap_eV": 1.5, "density_g_per_cm3": 4.34, "volume_Å3_per_atom": 11.63, "magnetic_order": "antiferromagnetic", "kind_of_order_is_decided_in_this_method": false, "net_moment_μB_per_formula_unit": 0.0, "dimensions_of_bonding": 3, "is_polar": true, "nearest_neighbours_Å": {"V–O": 1.67, "Nb–O": 1.82, "Mn–O": 2.05}, "neighbours": {"Mn1 and Mn2": "6 O at 2.05 to 2.32 Å [MnO₆ octahedron, uneven bonds, angles 74 to 107°]", "Nb": "6 O (4 at 1.82 to 1.96 and 2 at 2.20 to 2.37 Å) [NbO₆ octahedron, uneven bonds, angles 72 to 105°]", "V1 and V3": "5 O (4 at 1.67 to 1.88 and 1 at 2.14 to 2.17 Å) [distorted VO₅ square pyramid; 1 more O at 2.52 Å]", "V2": "6 O (5 at 1.67 to 2.09 and 1 at 2.41 Å) [VO₆ octahedron, uneven bonds, angles 75 to 106°]", "O1 and O7": "2 V (1 at 1.83 to 1.84 and 1 at 2.09 to 2.14 Å) and 1 Nb at 1.95 to 1.96 Å", "O2, O8 and O11": "1 V at 1.67 Å and 2 Mn at 2.21 to 2.32 Å", "O3 and O10": "1 V at 1.67 to 1.68 Å and 1 Mn at 2.09 to 2.10 Å (V–O–Mn 136°)", "O4": "1 V at 1.70 Å, 1 Mn at 2.09 Å (V–O–Mn 132°) and 1 Nb at 2.37 Å", "O5": "1 Nb at 1.82 Å and 2 Mn at 2.20 Å", "O6": "3 V (1 at 1.85, 1 at 1.86 and 1 at 2.17 Å, the nearest two 146° apart)", "O9": "1 Nb at 1.82 Å, 1 Mn at 2.05 Å (Nb–O–Mn 132°) and 1 V at 2.41 Å", "O12": "2 V at 1.88 Å (147° apart) and 1 Nb at 2.20 Å"}, "shortest_distances_of_other_pairs_Å": {"V–V": 3.18, "Nb–V": 3.24, "Mn–V": 3.43, "Mn–Nb": 3.5, "Mn–Mn": 3.51}, "lowest_mixture_of_other_formulas": [{"formula": "Mn2V2O7", "space_group": "C2/m", "share_of_atoms": 0.611, "formation_energy_eV_per_atom": -2.33}, {"formula": "NbVO5", "space_group": "Pnma", "share_of_atoms": 0.389, "formation_energy_eV_per_atom": -2.678, "structure_is_from": "the Materials Project"}], "energy_above_that_mixture_meV_per_atom": 18}, "structure": {"cell": {"a": 5.062, "b": 6.753, "c": 7.149, "alpha": 89.98, "beta": 110.82, "gamma": 111.92}, "sites": [["Mn", "1a", 0, 0, 0], ["Mn", "1a", 0.478, 0.9922, 0.494], ["Nb", "1a", 0.3577, 0.635, 0.0869], ["V", "1a", 0.1154, 0.3422, 0.4047], ["V", "1a", 0.6213, 0.3487, 0.8993], ["V", "1a", 0.8451, 0.6408, 0.5909], ["O", "1a", -0.0044, 0.5501, 0.8338], ["O", "1a", 0.1145, 0.1073, 0.3291], ["O", "1a", 0.1399, 0.7048, 0.5139], ["O", "1a", 0.3275, 0.2916, 0.9815], ["O", "1a", 0.3639, 0.8916, 0.1728], ["O", "1a", 0.4509, 0.4243, 0.65], ["O", "1a", 0.5106, 0.5519, 0.3519], ["O", "1a", 0.6108, 0.1113, 0.8222], ["O", "1a", 0.679, 0.7061, 0.0052], ["O", "1a", 0.821, 0.2776, 0.48], ["O", "1a", 0.8487, 0.8762, 0.6673], ["O", "1a", 0.9578, 0.4183, 0.1484]], "relaxed_in": "r²SCAN+U (U = 1.7 eV on Mn and 1 eV on V)", "before_relaxation": {"source": "a calculated one from the Open Quantum Materials Database", "space_group": "P1", "cell": {"a": 5.019, "b": 6.614, "c": 7.156, "alpha": 90.95, "beta": 109.92, "gamma": 111.48}, "sites": [["Mn", "1a", 0, 0, 0], ["Mn", "1a", 0.4864, 0.9938, 0.5001], ["Nb", "1a", 0.3661, 0.6363, 0.0896], ["V", "1a", 0.1224, 0.349, 0.4094], ["V", "1a", 0.6301, 0.3518, 0.9032], ["V", "1a", 0.8527, 0.6294, 0.5901], ["O", "1a", 0.0066, 0.5472, 0.8366], ["O", "1a", 0.1095, 0.1003, 0.3315], ["O", "1a", 0.1567, 0.6968, 0.5106], ["O", "1a", 0.3258, 0.2884, 0.9832], ["O", "1a", 0.3807, 0.9051, 0.1763], ["O", "1a", 0.4583, 0.4214, 0.6522], ["O", "1a", 0.5146, 0.5484, 0.3521], ["O", "1a", 0.6169, 0.1015, 0.825], ["O", "1a", 0.6917, 0.6987, 0.003], ["O", "1a", 0.8218, 0.2855, 0.4897], ["O", "1a", 0.8642, 0.8776, 0.6678], ["O", "1a", 0.961, 0.4172, 0.1515]]}}, "notes_on_the_results": {"notes": ["Through its 6 O, Mn1 shares edges with 2 Mn, and corners with 3 Nb and 5 V. Through its 6 O, Mn2 shares edges with 2 Mn, and corners with 1 Nb and 5 V. Through its 6 O, Nb shares edges with 3 V, and corners with 4 Mn and 2 V. Through its 5 O, V1 shares edges with 1 Nb and 1 V, and corners with 3 Mn and 2 V (V–O–V 146 to 147°). Through its 6 O, V2 shares edges with 2 Nb and 1 V, and corners with 4 Mn and 2 V (V–O–V 146 to 147°). Through its 5 O, V3 shares edges with 2 V, and corners with 3 Mn and 2 Nb.", "The magnetic order is undecided, since the lowest states are too close to rank with confidence.", "The gap depends on the order: in r²SCAN+U and on the same k-points, another state, with a net moment of 10.0 μB per formula unit, has a gap that is 0.27 eV narrower.", "Occupations of the d shells' natural orbitals, out of 1 for each spin, with U = 1.7 eV on Mn and 1 eV on V: Mn1, majority 1.00, 0.99 × 2, 0.97, 0.95 and minority 0.10, 0.07, 0.03 × 2, 0.02; Mn2, majority 0.99 × 3, 0.96, 0.95 and minority 0.10, 0.07, 0.03 × 2, 0.02; V1, majority 0.38, 0.37, 0.33, 0.32, 0.29 and minority 0.36, 0.34, 0.28 × 2, 0.23; V2, majority 0.38, 0.37, 0.33, 0.32, 0.28 and minority 0.36, 0.35, 0.28, 0.26, 0.24. Other sites are left out.", "Whether the band gap is direct is left open, since the calculated cell, of 36 atoms, is nearly 4 copies of a smaller one, whose bands it folds together."]}, "run_times": {"relaxation_and_ground_state": ["The learned potential PET-OMat, first guess at the structure, which DFT may not use (18 atoms): 13 s on 4 vCPUs (Intel Xeon).", "r²SCAN+U single point, 19 runs (spin-polarised): from 13 s (36 atoms, 16 k-points, light settings) to 73 s (36 atoms, 120 k-points) on 16 vCPUs (AMD EPYC), summing to 7.8 min.", "r²SCAN+U single point, 6 runs (18 atoms, spin-polarised, light settings): from 19 s to 22 s (both of those: 36 k-points) on 4 vCPUs (AMD EPYC), summing to 2.0 min.", "r²SCAN+U relaxation (18 atoms, 48 k-points, spin-polarised, 7 steps): 25 s on 16 vCPUs (AMD EPYC).", "r²SCAN+U single point with band energies, 2 runs (36 atoms, 120 k-points, spin-polarised): 2.8 min (bands at 120 k-points) and 6.0 min (bands at 109 k-points) on 16 vCPUs.", "Together these used 4.7 vCPU-hours."]}}